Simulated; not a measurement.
{"formula": "TiCoSb", "space_group": "F-43m", "property": "band gap's change with temperature", "method": {"name": "the non-adiabatic theory of Allen, Heine and Cardona, with r²SCAN's electrons and harmonic phonons from displaced atoms in a supercell, and a learned potential's thermal expansion", "program": "VASP 6.6.1, with our DFT code for the Born charges, the electronic permittivity and the expansion's effect on the gap; UPET 0.3.1 for the learned potentials; phonopy 4.13.0 to test the phonons; and our own scripts for the force constants, the longest polar waves, Fröhlich's estimate and the expansion", "known_error": "In our tests on tetrahedral group IV, III–V and II–VI semiconductors, 12 slopes near 300 K were typically 12% off measurement, mostly too gentle, and 15 zero-point shifts 40% off (most against the values in Miglio et al., arXiv:2011.12765), mostly too large in size, but other crystals may err far more: in LiH the method missed nearly all of the gap's measured fall from 0 to 300 K."}, "notes": ["Each shift, and each change of the cell, is from the static crystal, whose atoms are at rest. A band edge's shift is positive upward in energy. The edges' wave vectors are the ground state's, and a real or warm crystal may order its valleys otherwise. Excitons, spin–orbit coupling and the phonons' anharmonicity are left out.", "The thermal expansion is by the quasi-harmonic approximation to first order, in the learned potential PET-OMAD, on a structure that the potential relaxed and DFT didn't. Its strains are put on the cell that is given, and DFT gives their effect on the gap.", "Such potentials' expansions are typically 10 to 20% off measurement, and sometimes far more.", "The phonons were calculated in one supercell, of 48 atoms and with one wave vector for its electrons, and interpolated to a mesh of 28×28×28, with a correction for longer polar waves.", "The interpolation has the atoms' dipoles but not their quadrupoles, which overstates the piezoelectric coupling to sound, and can steepen the gap's fall by a few hundredths of a meV/K.", "With Sb, spin–orbit coupling can change an edge and its shift.", "Fröhlich's binding, αħω, is what the field of the polar phonons alone would give a carrier at its band edge, and is only for comparison. Its mass is the square of the mean of √m over directions and over the edge's bands, a polar phonon's energy from the edge.", "The gap at 300 K is the ground state's gap without spin–orbit coupling plus the shift, so it has that gap's error.", "The remaining notes are on the crystal's structure and ground state.", "The gap in r²SCAN is typically 20 to 30% too narrow, by our tests."], "structure": {"cell": {"a": 5.853}, "sites": [["Ti", "4a", 0, 0, 0], ["Co", "4c", 0.25, 0.25, 0.25], ["Sb", "4b", 0.5, 0.5, 0.5]], "relaxed_in": "r²SCAN", "starting_structure": "a calculated one from the Materials Project"}, "values": {"slope_at_300_K_meV_per_K": -0.35, "zero_point_shift_meV": -78, "shift_at_300_K_meV": -143, "change_from_0_to_300_K_meV": -65, "band_gap_at_300_K_in_r²SCAN_eV": 1.06, "by_vibrations_at_a_fixed_lattice": {"slope_at_300_K_meV_per_K": -0.31, "zero_point_shift_meV": -72, "shift_at_300_K_meV": -129}, "by_thermal_expansion": {"slope_at_300_K_meV_per_K": -0.04, "zero_point_shift_meV": -6, "shift_at_300_K_meV": -14}, "valence_edge_at_a_fixed_lattice": {"at": "Γ", "slope_at_300_K_meV_per_K": 0.17, "zero_point_shift_meV": 36, "shift_at_300_K_meV": 66}, "conduction_edge_at_a_fixed_lattice": {"at": "X", "slope_at_300_K_meV_per_K": -0.14, "zero_point_shift_meV": -37, "shift_at_300_K_meV": -62}, "frohlich_coupling": {"hole": 0.42, "electron": 0.53}, "frohlich_binding_meV": {"hole": 17, "electron": 21}, "frohlich_mass_m_e": {"hole": 1.3, "electron": 2.0}, "mean_electronic_permittivity": 18.4, "mean_static_permittivity": 29.4, "mean_polar_phonon_meV": 41, "mean_phonon_meV": 26, "rms_displacement_along_one_axis_pm": {"Ti": {"0 K": 4.0, "300 K": 6.5}, "Co": {"0 K": 3.7, "300 K": 6.2}, "Sb": {"0 K": 3.1, "300 K": 6.1}}, "volume_change_in_a_learned_potential_percent": {"0 K": 0.45, "300 K": 1.0}}, "ground_state": {"method": "r²SCAN", "program": "our DFT code", "energy_above_hull_meV_per_atom": 0, "band_gap_eV": 1.2, "band_gap_with_spin_orbit_eV": 1.18, "magnetic_order": "none"}, "notes_on_the_results": {"notes": ["A second learned potential, PET-MAD, gives its own expansion, likewise of a structure that it relaxed, which moves the gap by −6 meV at 0 K and −13 meV at 300 K, with a slope of −0.035 meV/K.", "Halving that mesh moves the shifts at 0 and 300 K by 1 and 2 meV, and the slope by 0.01 meV/K.", "In VASP's runs for the vibrations, the gap between the wave vectors of the ground state's edges is 1.19 eV before any shift."]}, "run_times": {"this_property": ["Our DFT code, r²SCAN single point, 8 runs (3 atoms): from 4 s to 7 s (both of those: 9×9×9 k-mesh) on 4 vCPUs (AMD EPYC), summing to 44 s.", "Our DFT code, r²SCAN DFPT permittivity and Born charges with their ground state (3 atoms, 7×7×7 k-mesh, further k-points of its own for the field's response): 6 s on 4 vCPUs (Intel Xeon 6975P-C).", "The learned potential PET-OMAD, relaxation, and quasi-harmonic phonons in supercells (3-atom unit cell): 29 s on 4 vCPUs (AMD EPYC).", "Our DFT code, r²SCAN single point with band energies, 7 runs (3 atoms, 6×6×6 k-mesh, bands at 34 k-points): 4 to 7 s each on 4 vCPUs (AMD EPYC), summing to 36 s.", "The learned potential PET-MAD, relaxation, and quasi-harmonic phonons in supercells (3-atom unit cell): 44 s on 4 vCPUs (AMD EPYC).", "Our DFT code, r²SCAN single point with band energies, 3 runs (3 atoms, 6×6×6 k-mesh, bands at 3 k-points): 3 to 5 s each on 4 vCPUs, summing to 13 s."]}}